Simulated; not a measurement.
{"formula": "AgPb2NpS5", "space_group": "Cmc2_1", "property": "magnetic ordering temperature, exchange couplings and magnons", "method": {"name": "r²SCAN+rVV10 fit to collinear orders' energies, with a classical Monte Carlo", "program": "The DFT code and UppASD 6.0.2", "known_error": "Our tests had too few crystals with such spins to give its error."}, "notes": ["These values belong to the calculated collinear order, which may well not be the real one, and another order would have others.", "The couplings are from the energies of collinear orders, with the relaxed crystal held. 10 runs were made, in cells of up to 36 atoms. The k-meshes have 24 to 81 points.", "The Curie–Weiss temperature is much rougher than an ordering temperature, and can have the wrong sign where couplings compete.", "With the same couplings, quantum spins S would have mean-field and Curie–Weiss temperatures (S + 1)/S times as large as these classical ones.", "The remaining notes are on the crystal's structure and ground state.", "A partly filled 5f shell has several states in r²SCAN, and a calculation can end in one that is up to 0.1 eV per atom above the lowest, with another gap and another ranking of the magnetic orders.", "The ground state's moments on neptunium are the spins alone, without the orbital moments that spin–orbit coupling brings. The real moments on neptunium, and their order, may be quite different, or they may vanish.", "r²SCAN puts the filled 5f levels of neptunium too high and the empty ones too low, so the real gap may be much wider than r²SCAN's.", "r²SCAN+rVV10 can choose the wrong magnetic order, or give one to a crystal that really has none."], "caution": "Some of these results are doubtful; see the notes after them.", "values": {"curie_temperature_K": null}, "structure": {"cell": {"a": 4.014, "b": 17.003, "c": 12.759}, "sites": [["Ag", "4a", 0, 0.0649, 0], ["Pb", "4a", 0, 0.3871, 0.1466], ["Pb", "4a", 0, 0.4019, 0.7842], ["Np", "4a", 0, 0.2854, 0.4201], ["S", "4a", 0, -0.001, 0.1713], ["S", "4a", 0, 0.1336, 0.441], ["S", "4a", 0, 0.2094, 0.0556], ["S", "4a", 0, 0.2275, 0.7815], ["S", "4a", 0, 0.4328, 0.3814]], "relaxed_in": "r²SCAN+rVV10", "starting_structure": "a calculated one from the Alexandria database"}, "ground_state": {"method": "r²SCAN+rVV10", "program": "dft", "energy_above_hull_meV_per_atom": 70, "magnetic_order": "ferromagnetic", "kind_of_order_is_decided_in_this_method": false}, "notes_on_the_results": {"notes": ["Because of the f moments of Np, none of the figures below is given as a value.", "They are fitted to E = −Σ J e·e over pairs of unit vectors, so a positive J favours parallel spins. There are 3 couplings, out to 8.7 Å, which take in those of longer bonds. Of the couplings, 1 is too small to tell from none, and taken as none. The fit has no separate term for one bond within that reach, at 8.03 Å, so its coupling is either missing or taken in by others. The model lacks a coupling between spins two steps apart along a row of neighbours, at 8.0 Å, which no order in a merely doubled cell can show. The fit misses the energies by 0.46 meV per spin, where those energies span 28 meV per spin. So large a misfit could hide weak couplings that matter, so the results are rough. The spins are Np 2.0 μB, by the orders' net moments. Spin–orbit coupling is left out, and the functional describes the f moments of Np badly, so what follows may be far from the truth.", "The chief couplings in meV, each with the first atom's number of such neighbours: Np–Np +13.5 (2 at 4.01 Å), +0.49 (4 at 8.74 Å).", "All of one atom's couplings add up to: Np +29.0 meV.", "In the model this order is stable against every small turn, so no spiral, canting or other order lies lower. But the coupling that the model lacks, two steps along a row, can turn such an order into a spiral, and usually lowers the ordering temperature. So a spiral isn't ruled out for the crystal.", "In a classical Monte Carlo (UppASD) it orders at 27 K, against 112 K in mean field. In one direction its order has next to no stiffness, since its layers or chains are hardly coupled or since couplings cancel, and a lone layer or chain of such spins never quite orders. So the Monte Carlo's figure is only an estimate: the temperature at which the order spreads across the finite sample that was simulated, or across one of its layers. Whether and where the real crystal orders would depend on its anisotropy and on quantum fluctuations, which are left out. The Curie–Weiss temperature is +112 K for these classical spins.", "Magnons, by UppASD's linear spin-wave theory without anisotropy: their band is 56 meV wide, and some spins twist almost freely, at least in one direction, so no stiffness is given for the long waves.", "The remaining notes are on the crystal's structure and ground state.", "The magnetic order is undecided, since the lowest states are too close to rank with confidence.", "The gap depends on the order: in r²SCAN+rVV10 and on the same k-points, another state, with opposed spins and no net moment, has a gap that is 0.07 eV wider."]}, "run_times": {"this_property": ["r²SCAN+rVV10 single point, 10 runs (spin-polarised): from 3.4 min (18 atoms, 81 k-points) to 9.6 min (36 atoms, 40 k-points) on 16 vCPUs, summing to 62 min.", "UppASD, classical Heisenberg Monte Carlo temperature scan with the model's ground state and spin waves (2 spins and 6 couplings per cell, supercells of some thousands of spins): 17 s on 16 vCPUs (Intel Xeon).", "Together these used 17 vCPU-hours."]}}